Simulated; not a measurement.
{"formula": "C20H24N2O14Rb2", "space_group": "P-1", "property": "band gap", "method": {"name": "HSE06, without phonons or spin–orbit coupling, but for the values that name the coupling", "program": "dft", "known_error": "In our tests on 150 semiconductors to which it gave 1 to 4 eV, HSE06 missed the measured gap by 0.3 eV on average, and was up to about 1 eV too narrow in ionic ones."}, "notes": ["Coordinates of k are in the reciprocal axes of the conventional cell."], "values": {"band_gap_eV": 2.55, "gap_type": "indirect", "valence_top_at": "Γ", "conduction_bottom_at": "zone-boundary point k = (0.5, 0, 0)", "least_direct_gap_eV": 2.83, "least_direct_gap_at": "Γ", "band_gap_with_spin_orbit_eV": 2.55}, "structure": {"cell": {"a": 5.821, "b": 6.591, "c": 17.419, "alpha": 96.84, "beta": 92.44, "gamma": 115.51}, "sites": [["Rb", "2i", 0.1212, 0.2128, 0.3991], ["C", "2i", 0.0677, 0.1383, 0.1034], ["C", "2i", 0.0665, 0.0001, 0.9669], ["C", "2i", 0.0694, 0.8665, 0.8271], ["C", "2i", 0.3145, 0.7678, 0.3364], ["C", "2i", 0.3279, 0.2747, 0.1073], ["C", "2i", 0.3309, 0.1408, 0.9724], ["C", "2i", 0.4592, 0.2769, 0.0418], ["C", "2i", 0.4714, 0.1397, 0.9043], ["C", "2i", 0.4754, -0.0037, 0.7689], ["C", "2i", 0.4952, 0.806, 0.2736], ["O", "2i", 0.0409, 0.2355, 0.2369], ["O", "2i", 0.1194, 0.8019, 0.3242], ["O", "2i", 0.1303, 0.3601, 0.8262], ["O", "2i", 0.1934, 0.3073, 0.5641], ["O", "2i", 0.2986, 0.7381, 0.0933], ["O", "2i", 0.3515, 0.7599, 0.5589], ["O", "2i", 0.3606, 0.6938, 0.3957], ["N", "2i", 0.3348, 0.9929, 0.8371], ["H", "2i", -0.0157, 0.3342, 0.8554], ["H", "2i", 0.0528, 0.309, 0.7724], ["H", "2i", 0.0786, 0.279, 0.6059], ["H", "2i", 0.2867, 0.5957, 0.5602], ["H", "2i", 0.351, 0.3005, 0.5843], ["H", "2i", 0.3192, 0.1757, 0.7028], ["H", "2i", 0.3454, 0.7687, 0.5035], ["H", "2i", 0.3379, 0.9888, 0.211], ["H", "2i", 0.3369, 0.616, 0.9544], ["H", "2i", 0.3697, 0.8334, 0.7315], ["H", "2i", 0.4346, 0.3798, 0.1611], ["H", "2i", 0.411, 0.6481, 0.232]], "relaxed_in": "r²SCAN+rVV10", "starting_structure": "a measured one from the Crystallography Open Database"}, "ground_state": {"method": "r²SCAN+rVV10", "program": "dft", "energy_above_hull_meV_per_atom": 116, "band_gap_eV": 1.97, "magnetic_order": "none"}, "notes_on_the_results": {"notes": ["Spin–orbit coupling doesn't change the gap in r²SCAN on this structure, and so is taken not to change HSE06's."]}, "run_times": {"this_property": ["HSE06 single point with band energies (62 atoms, 16 k-points, bands at 5 k-points): 35 s on 32 vCPUs (AMD EPYC).", "r²SCAN single point, 2 runs (62 atoms): 9 s (16 k-points) and 20 s (70 k-points) on 16 vCPUs (AMD EPYC).", "r²SCAN single point with band energies, 3 runs (62 atoms, 16 k-points): from 13 s (bands at 29 k-points) to 29 s (bands at 75 k-points) on 16 vCPUs (AMD EPYC), summing to 56 s.", "r²SCAN+SOC single point with band energies (62 atoms, 16 k-points, with a search for the band edges over many further k-points): 43 s on 16 vCPUs (AMD EPYC).", "Together these used 53 vCPU-minutes.", "Of these, the runs added for a study of the band edges with spin–orbit coupling (methods run: r²SCAN, r²SCAN+SOC) used 34 vCPU-minutes.", "A calculation may also rest on runs that weren't added for it."]}}